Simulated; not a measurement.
{"material": "amorphous SiO₂/largely crystalline HfO₂ with an oxide layer of 50% P and 50% Zr", "family": "dipole layers between amorphous silica and largely crystalline hafnia", "design": {"dopant": "Zr", "codopant": "P", "share": 50}, "added_cations_1e14_per_cm2": {"P": 3.63, "Zr": 3.63}, "method": "Learned potentials made this structure. NEP89 quenched the two films, and PET-MAD relaxed them, and then, with every mass set to 25 u, melted the middle of the stack at 5000 K, held it at 3200 K for 4.5 ps, cooled it to 1400 K in 9 ps and then to 100 K, and relaxed it. r²SCAN at 500 eV (PAW, Γ point, dipole correction) then relaxed it for up to 12 steps, towards 0.12 eV/Å. Atoms tagged 0 stayed where the potentials put them, and those tagged 2 moved as one body. The undoped stacks' and crystalline oxides' values were calculated beforehand in the DFT code, with the same PAW files. A threshold shift is the vacuum step of a blank, which is the same stack with a layer of HfO₂, less this stack's. In trials with P alone, no chain of bonds joined the silica to the hafnia in 3 of 16 cells. The shift of such a cell is that of two separate faces with the oxide between them, and not of a bonded gate stack.", "check_against_measurements": "This method missed its check: for six elements, differences between mean shifts were 0.32 V off, where 0.25 was allowed and predicting no change gives 0.44. That supports a large change's direction, and not its size. The other quantities are unchecked. No measured shift was compared for P. No measured shift was compared for Zr.", "limits": "There is no silicon channel, gate metal or fixed charge, and the layer was put at the interface by hand. The potentials have no explicit long-range electrostatics. PET-MAD's energies favour large dipoles more than r²SCAN's do, so it probably exaggerates differences between layers. The slab's free faces can set its gap. The melt's height is fixed by an assumed volume for each oxide, which the added thickness mostly repeats.", "note": "This is one small glass. Its step scatters from glass to glass by 0.6 to 1.2 V, depending on the layer, so only the mean of many is a prediction. A state's shares are as the DFT code divides it among the atoms, and another division would give other shares.", "zero_of_the_shifts": "The blank only adds HfO₂ to HfO₂, which should shift nothing, yet its vacuum step lies 0.26 ± 0.05 V from that of the stack with no layer, for an unknown cause. So the zero of these shifts is unsure by about that much, and those from the blank were mostly more negative than the measured ones.", "threshold_shift_of_all_cells_V": {"mean": -0.347, "standard_error": 0.082, "cells": 127, "mean_from_the_stack_with_no_layer": -0.082}, "r2SCAN": {"vacuum_step_hafnia_less_silica_eV": -0.799, "slab_gap_eV": 3.656, "highest_filled_state_shares": {"O": 0.95, "Si": 0.0, "Hf": 0.05, "Zr": 0.0, "P": 0.0}, "lowest_empty_state_shares": {"O": 0.31, "Si": 0.0, "Hf": 0.09, "Zr": 0.59, "P": 0.01}, "threshold_shift_V": -0.169, "largest_force_left_eV_per_angstrom": 0.08, "dopants": {"P": {"effective_coordination_number": 3.94, "oxygen_bond_angstrom": 1.54, "share_of_its_oxygens_on_Si": 0.13, "share_of_its_oxygens_on_Hf": 0.2}, "Zr": {"effective_coordination_number": 5.28, "oxygen_bond_angstrom": 2.083, "share_of_its_oxygens_on_Si": 0.14, "share_of_its_oxygens_on_Hf": 0.43}}, "Si_O_Si_bridges": 44, "oxygens_on_one_Si": 8, "O_O_bonds": 0}, "structure_from_the_learned_potentials": {"cell_angstrom": [10.5, 10.5, 30.0], "elements": "O O O Si O O Si O O Si Si Si O O Si Si O Si O Si O Si Si Si O O Si O Si O O O Si Si O O Si O O Si O O Si O O O O O O O O O O Si O Si Si O O Si O O O O O O O O Si O O O O Hf Hf O O O O O O O O Hf Hf O O Hf O O O Hf O O O O Hf Hf O O O O Hf O Hf O O O Hf O Hf Hf O O O O O Hf Hf Hf O O O Hf Hf O O Hf O Hf O O O Hf O Hf O O O O Hf O Hf O O O Zr O O Zr Zr O P O O O P O P O O O O O O O O P Zr O", "tags": "01101111001111000100001000001101110101111011110100001100111001111000101021211221222121121211111111222211122221221211122112212211122222112112221111111111111111111111111111", "positions_angstrom": [[9.99, 1.163, 5.433], [4.896, 9.062, 10.991], [4.838, 9.474, 13.57], [6.334, 0.602, 7.222], [10.304, 8.082, 9.345], [7.489, 5.484, 12.751], [8.441, 4.235, 13.121], [0.415, 9.239, 11.448], [8.33, 4.993, 7.925], [7.31, 4.896, 9.189], [0.046, 1.593, 9.293], [4.177, 8.144, 9.864], [8.298, 9.241, 10.447], [0.283, 2.779, 10.365], [10.016, 8.405, 7.813], [2.273, 7.023, 7.043], [2.165, 5.665, 6.145], [7.534, 6.678, 11.691], [5.89, 4.426, 8.509], [10.462, 2.546, 6.222], [2.137, 4.033, 8.214], [7.879, 7.685, 5.999], [3.649, 5.94, 11.673], [8.198, 4.75, 6.308], [9.816, 9.944, 7.312], [5.176, 10.099, 6.67], [4.969, 8.501, 6.892], [7.59, 0.715, 6.204], [6.854, 1.603, 12.682], [7.113, 6.189, 10.169], [8.616, 7.689, 7.437], [5.263, 1.733, 12.82], [9.891, 4.118, 10.587], [9.662, 8.452, 10.776], [2.608, 6.528, 8.568], [7.628, 2.982, 12.523], [9.007, 10.452, 5.987], [2.439, 5.214, 10.86], [2.868, 2.57, 13.585], [7.795, 0.194, 9.994], [2.568, 0.14, 11.829], [3.49, 7.952, 6.448], [5.031, 8.357, 12.46], [9.082, 7.224, 11.65], [9.075, 1.068, 9.633], [7.068, 0.768, 11.308], [8.546, 9.016, 5.236], [4.017, 4.696, 12.741], [6.987, 0.029, 8.587], [0.841, 7.789, 7.092], [8.214, 6.169, 5.465], [1.482, 3.083, 5.861], [4.439, 6.593, 10.404], [7.096, 1.268, 15.664], [6.249, 7.796, 6.154], [5.566, 3.624, 7.11], [1.844, 5.234, 9.328], [6.503, 7.704, 12.388], [1.169, 0.443, 9.54], [2.477, 4.132, 6.629], [10.492, 2.224, 7.804], [8.329, 3.951, 10.088], [7.472, 1.045, 14.106], [2.653, 8.782, 9.9], [3.798, 7.23, 12.679], [5.664, 2.043, 7.423], [4.088, 3.887, 6.482], [4.992, 8.235, 8.481], [1.723, 9.896, 10.675], [6.736, 4.058, 6.062], [0.24, 5.225, 9.688], [9.41, 3.754, 5.878], [3.598, 0.414, 22.751], [6.328, 8.968, 19.247], [2.186, 5.67, 23.235], [5.405, 3.684, 19.039], [7.686, 5.602, 21.016], [8.806, 2.172, 24.715], [8.808, 9.168, 24.716], [2.453, 5.542, 21.099], [1.071, 0.421, 22.95], [6.322, 3.922, 22.951], [0.749, 9.171, 24.762], [7.874, 4.602, 16.567], [10.102, 0.42, 24.342], [3.375, 2.177, 17.281], [5.538, 9.202, 17.406], [2.187, 9.17, 23.236], [7.641, 0.282, 18.808], [8.807, 5.672, 24.718], [2.811, 4.102, 18.898], [1.294, 5.578, 19.44], [5.091, 2.07, 20.996], [0.325, 3.649, 19.446], [2.482, 7.353, 19.303], [7.717, 7.386, 19.012], [3.916, 7.367, 20.678], [9.097, 4.077, 20.519], [8.85, 7.415, 22.758], [3.557, 9.168, 24.709], [8.85, 0.416, 22.759], [0.748, 2.171, 24.763], [3.598, 0.498, 20.655], [10.218, 5.832, 20.656], [6.461, 5.685, 19.308], [6.323, 0.423, 22.95], [3.597, 3.918, 22.752], [1.069, 3.92, 22.947], [4.85, 7.42, 24.337], [5.001, 5.537, 20.816], [7.438, 9.171, 23.243], [2.185, 2.171, 23.235], [7.49, 8.951, 21.069], [5.996, 2.171, 24.764], [9.699, 1.555, 18.246], [10.324, 8.861, 20.483], [7.809, 2.489, 20.871], [4.85, 0.419, 24.336], [10.102, 3.92, 24.341], [6.44, 2.015, 19.544], [2.548, 2.243, 21.112], [1.072, 7.42, 22.949], [6.323, 7.422, 22.952], [3.88, 3.811, 20.707], [4.85, 3.92, 24.336], [5.997, 5.67, 24.764], [8.558, 6.503, 16.373], [8.905, 7.565, 20.68], [4.942, 0.657, 18.953], [7.437, 2.172, 23.242], [3.555, 2.168, 24.706], [3.557, 5.672, 24.707], [0.75, 5.669, 24.762], [10.102, 7.42, 24.341], [5.218, 7.245, 19.101], [1.305, 9.039, 19.296], [3.599, 7.416, 22.751], [7.202, 2.637, 16.539], [2.428, 9.238, 21.04], [8.847, 3.919, 22.759], [7.437, 5.671, 23.244], [5.996, 9.173, 24.763], [4.283, 0.091, 17.061], [0.77, 6.334, 15.662], [0.561, 9.21, 15.458], [5.523, 0.894, 15.785], [10.033, 7.671, 16.634], [8.602, 4.187, 14.72], [4.408, 3.889, 15.099], [4.256, 4.013, 17.213], [3.725, 0.627, 13.318], [4.864, 9.215, 20.641], [1.655, 5.138, 15.908], [2.309, 9.438, 17.257], [0.98, 3.983, 16.648], [1.997, 0.57, 19.2], [8.897, 0.335, 17.853], [2.925, 5.524, 16.689], [3.417, 3.914, 13.949], [8.139, 4.395, 18.686], [0.988, 0.984, 16.524], [9.741, 9.541, 17.897], [8.257, 0.308, 16.419], [2.841, 0.003, 15.2], [0.302, 7.113, 18.323], [2.136, 4.754, 14.432], [6.048, 5.182, 17.147], [1.581, 10.159, 16.057], [1.372, 2.286, 18.163], [9.802, 4.378, 12.199]]}, "structure_after_r2SCAN": {"cell_angstrom": [10.5, 10.5, 30.0], "elements": "O O O Si O O Si O O Si Si Si O O Si Si O Si O Si O Si Si Si O O Si O Si O O O Si Si O O Si O O Si O O Si O O O O O O O O O O Si O Si Si O O Si O O O O O O O O Si O O O O Hf Hf O O O O O O O O Hf Hf O O Hf O O O Hf O O O O Hf Hf O O O O Hf O Hf O O O Hf O Hf Hf O O O O O Hf Hf Hf O O O Hf Hf O O Hf O Hf O O O Hf O Hf O O O O Hf O Hf O O O Zr O O Zr Zr O P O O O P O P O O O O O O O O P Zr O", "tags": "01101111001111000100001000001101110101111011110100001100111001111000101021211221222121121211111111222211122221221211122112212211122222112112221111111111111111111111111111", "positions_angstrom": [[9.99, 1.163, 5.433], [4.918, 9.019, 10.97], [4.869, 9.479, 13.509], [6.334, 0.602, 7.222], [10.298, 8.091, 9.345], [7.577, 5.502, 12.807], [8.491, 4.194, 13.053], [0.438, 9.253, 11.435], [8.33, 4.993, 7.925], [7.31, 4.896, 9.189], [0.069, 1.581, 9.282], [4.176, 8.122, 9.851], [8.307, 9.249, 10.474], [0.313, 2.777, 10.339], [10.016, 8.405, 7.813], [2.273, 7.023, 7.043], [2.165, 5.665, 6.145], [7.574, 6.668, 11.713], [5.89, 4.426, 8.509], [10.462, 2.546, 6.222], [2.137, 4.033, 8.214], [7.879, 7.685, 5.999], [3.659, 5.93, 11.606], [8.198, 4.75, 6.308], [9.816, 9.944, 7.312], [5.176, 10.099, 6.67], [4.969, 8.501, 6.892], [7.59, 0.715, 6.204], [6.81, 1.686, 12.534], [7.135, 6.164, 10.201], [8.616, 7.689, 7.437], [5.224, 1.859, 12.632], [9.903, 4.108, 10.533], [9.677, 8.465, 10.782], [2.608, 6.528, 8.568], [7.631, 3.028, 12.36], [9.007, 10.452, 5.987], [2.382, 5.274, 10.845], [2.811, 2.555, 13.424], [7.812, 0.187, 9.968], [2.62, 0.141, 11.751], [3.49, 7.952, 6.448], [5.055, 8.325, 12.44], [9.114, 7.229, 11.652], [9.109, 1.042, 9.632], [7.023, 0.794, 11.212], [8.546, 9.016, 5.236], [4.084, 4.622, 12.542], [6.987, 0.029, 8.587], [0.841, 7.789, 7.092], [8.214, 6.169, 5.465], [1.482, 3.083, 5.861], [4.454, 6.563, 10.345], [6.903, 1.279, 15.49], [6.249, 7.796, 6.154], [5.566, 3.624, 7.11], [1.824, 5.245, 9.306], [6.531, 7.684, 12.396], [1.193, 0.43, 9.499], [2.477, 4.132, 6.629], [10.492, 2.224, 7.804], [8.345, 3.929, 10.045], [7.381, 1.124, 13.958], [2.655, 8.754, 9.883], [3.83, 7.188, 12.644], [5.664, 2.043, 7.423], [4.088, 3.887, 6.482], [4.992, 8.235, 8.481], [1.739, 9.888, 10.639], [6.736, 4.058, 6.062], [0.217, 5.227, 9.624], [9.41, 3.754, 5.878], [3.556, 0.426, 22.427], [6.268, 8.977, 18.951], [2.144, 5.682, 22.912], [5.338, 3.723, 18.777], [7.644, 5.611, 20.706], [8.765, 2.184, 24.391], [8.767, 9.18, 24.393], [2.4, 5.558, 20.777], [1.029, 0.433, 22.626], [6.28, 3.934, 22.627], [0.707, 9.184, 24.438], [7.785, 4.57, 16.37], [10.06, 0.432, 24.019], [3.292, 2.192, 17.004], [5.432, 9.24, 17.118], [2.145, 9.182, 22.912], [7.586, 0.272, 18.576], [8.766, 5.684, 24.394], [2.758, 4.136, 18.597], [1.233, 5.592, 19.125], [5.044, 2.08, 20.686], [0.263, 3.663, 19.112], [2.402, 7.369, 18.989], [7.653, 7.394, 18.688], [3.842, 7.39, 20.362], [9.054, 4.077, 20.23], [8.808, 7.427, 22.434], [3.515, 9.18, 24.385], [8.808, 0.428, 22.436], [0.706, 2.184, 24.44], [3.553, 0.52, 20.334], [10.169, 5.834, 20.343], [6.385, 5.714, 19.029], [6.281, 0.435, 22.626], [3.555, 3.93, 22.429], [1.027, 3.932, 22.624], [4.808, 7.432, 24.014], [4.947, 5.572, 20.53], [7.396, 9.184, 22.919], [2.143, 2.184, 22.911], [7.437, 8.937, 20.752], [5.954, 2.183, 24.44], [9.612, 1.57, 17.94], [10.255, 8.869, 20.168], [7.75, 2.502, 20.554], [4.808, 0.432, 24.012], [10.06, 3.932, 24.018], [6.382, 2.042, 19.221], [2.492, 2.263, 20.774], [1.03, 7.432, 22.626], [6.281, 7.434, 22.628], [3.83, 3.829, 20.4], [4.808, 3.932, 24.013], [5.955, 5.682, 24.441], [8.486, 6.439, 16.079], [8.853, 7.56, 20.355], [4.878, 0.7, 18.636], [7.395, 2.184, 22.918], [3.513, 2.181, 24.382], [3.515, 5.684, 24.383], [0.708, 5.682, 24.438], [10.06, 7.432, 24.018], [5.148, 7.267, 18.801], [1.233, 9.057, 18.99], [3.557, 7.428, 22.427], [6.917, 2.605, 16.458], [2.372, 9.256, 20.716], [8.805, 3.931, 22.436], [7.396, 5.683, 22.92], [5.955, 9.185, 24.44], [4.127, 0.076, 16.806], [0.711, 6.339, 15.35], [0.422, 9.216, 15.129], [5.319, 0.889, 15.459], [9.932, 7.651, 16.319], [8.642, 3.985, 14.636], [4.392, 3.87, 14.891], [4.2, 4.034, 16.965], [3.787, 0.649, 13.218], [4.8, 9.242, 20.322], [1.634, 5.177, 15.611], [2.148, 9.381, 16.947], [0.982, 3.996, 16.328], [1.973, 0.568, 18.851], [8.808, 0.34, 17.586], [2.885, 5.576, 16.407], [3.408, 3.888, 13.738], [8.081, 4.391, 18.408], [0.894, 0.971, 16.228], [9.648, 9.548, 17.593], [8.094, 0.325, 16.191], [2.727, -0.041, 14.931], [0.205, 7.109, 18.007], [2.16, 4.808, 14.142], [5.975, 5.224, 16.894], [1.447, 10.136, 15.754], [1.309, 2.301, 17.838], [9.845, 4.376, 12.143]]}, "run_times": ["melt and quench of 2 cells with the learned potential PET-MAD, 64 runs (170 atoms): 2,089 to 5,265 s each on 4 vCPUs (AMD EPYC, Intel Xeon).", "r²SCAN relaxation, 128 runs (170 atoms): 126 to 1,198 s each on 16 vCPUs (AMD EPYC, Intel Xeon).", "HSE06 single point, 4 runs (170 atoms): 763 to 935 s each on 16 vCPUs (Intel Xeon)."]}